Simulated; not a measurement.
{"formula": "UGa2", "space_group": "P6/mmm", "property": "relaxed structure and formation energy", "method": {"name": "r²SCAN", "program": "dft", "known_error": "On compounds of Pa to Cm in our tests, with or without rVV10, it missed over 50 measured formation enthalpies by 0.07 to 0.08 eV per atom and 147 volumes by 2.2% on average."}, "notes": ["The values with spin–orbit coupling rest on a further run, with no atom moved and the spins started along c. All the others leave it out. With Pa to Cm we haven't tested the coupling's effect on the formation energy, which can differ much between functionals.", "The hull is built from a list of measured and predicted phases of these elements, in the same method. Most of those were relaxed by a learned potential and then loosely by DFT, which in a few left the potential's cell as it was.", "In our tests the cohesive energies of Th to Cm missed by up to 1 eV per atom.", "The states at the Fermi level are averaged over about 0.1 eV.", "A partly filled 5f shell has several states in r²SCAN, and a calculation can end in one that is up to 0.1 eV per atom above the lowest, with another gap and another ranking of the magnetic orders. In our tests, r²SCAN's volumes for metals with moments on uranium ran from 4% too small to 7% too large.", "The moments on uranium are the spins alone, without the orbital moment, which opposes the spin and is usually as large or larger. The real moments on uranium, and their order, may be quite different, and in many such metals they vanish.", "Uranium has no stable isotope, so this crystal is radioactive.", "DFT can miss strong correlation in the 5f bands of uranium, so the real states at the Fermi level may be quite different.", "r²SCAN can give a metal moments that are too large, or that the real one lacks, and can choose the wrong order."], "caution": "Some of these results are doubtful; see the notes after them.", "structure": {"cell": {"a": 4.241, "c": 4.1}, "sites": [["U", "1a", 0, 0, 0], ["Ga", "2d", "1/3", "2/3", 0.5]], "relaxed_in": "r²SCAN", "before_relaxation": {"source": "a measured one from the Crystallography Open Database", "space_group": "P6/mmm", "cell": {"a": 4.21, "c": 4.01}, "sites": [["U", "1a", 0, 0, 0], ["Ga", "2d", "1/3", "2/3", 0.5]]}}, "values": {"formation_energy_eV_per_atom": -0.388, "energy_above_hull_meV_per_atom": 0, "cohesive_energy_eV_per_atom": 4.1, "band_gap_eV": 0.0, "states_at_fermi_level_per_eV_per_atom": 0.64, "unenhanced_sommerfeld_coefficient_mJ_per_K2_per_mol_of_atoms": 1.5, "density_g_per_cm3": 9.82, "volume_Å3_per_atom": 21.29, "magnetic_order": "antiferromagnetic", "kind_of_order_is_decided_in_this_method": true, "net_moment_μB_per_formula_unit": 0.0, "formation_energy_with_spin_orbit_eV_per_atom": -0.383, "band_gap_with_spin_orbit_eV": 0.0, "states_at_fermi_level_with_spin_orbit_per_eV_per_atom": 0.69, "dimensions_of_bonding": 3, "is_polar": false, "nearest_neighbours_Å": {"Ga–Ga": 2.45, "U–Ga": 3.19}, "neighbours": {"U": "12 Ga at 3.19 Å", "Ga": "3 Ga at 2.45 Å and 6 U at 3.19 Å"}, "lowest_mixture_of_other_formulas": [{"formula": "UGa3", "space_group": "Pm-3m", "share_of_atoms": 0.889, "formation_energy_eV_per_atom": -0.396}, {"formula": "U", "share_of_atoms": 0.111}], "energy_above_that_mixture_meV_per_atom": -36}, "measured": ["Measured at an unlisted temperature: a = 4.210 Å and c = 4.010 Å (Kristallografiya 1, 644, 1956; COD 1522411). The relaxed volume is 3.8% larger.", "The measured enthalpy of formation is −0.419 ± 0.062 eV per atom, at 298 K, by liquid gallium solution calorimetry, taken here to be of the form with space group P6/mmm (Reddy et al., Journal of Alloys and Compounds, 1998).", "The measured magnetic order is ferromagnetic, at 4.2 K, by magnetisation measurements, on a single crystal (Kolomiets et al., arXiv:1502.04948, 2015).", "The measured ordered moment of its U atoms is 3 ± 0.2 μB, by neutron diffraction, on a powder (quoted by Kolomiets et al., arXiv:1502.04948, 2015). In U the orbital moment opposes the spin and is often the larger, so the measured moment can't be compared with a calculated spin, and any nearness of the two is chance.", "The measured Curie temperature is 125 K (quoted by Kolomiets et al., arXiv:1502.04948, 2015).", "The measured direction of the moments is along [100], on a single crystal (quoted by Shick et al., Scientific Reports, 2023).", "The measured bulk modulus is 100 ± 7.6 GPa, by compression (quoted by Kolomiets et al., arXiv:1502.04948, 2015).", "The measured Sommerfeld coefficient is 11 mJ/K² per mole of formula units (quoted by Honma et al., Journal of the Physical Society of Japan, 2000).", "A measured enthalpy of formation is usually for about 298 K, and from the elements in their standard states. It includes zero-point motion and the heat that the compound and its elements take up from 0 K, which a calculated formation energy leaves out.", "A real order can be non-collinear, or repeat over a longer distance than any of the few arrangements that are calculated.", "An ordered moment that is measured by neutrons includes the orbital part, and in an antiferromagnet is lowered by zero-point fluctuations of the spins, while a calculated one is the spin within a sphere.", "Measured: Sommerfeld coefficient 3.67 mJ/(K² mol of atoms).", "Measured: band gap 0 eV (metallic, no gap).", "Measured: density 10.3 g/cm³ (AlB2 type, 298 K, X-ray density, X-ray diffraction).", "Measured: formation enthalpy -121.2 kJ/mol (298.15 K, liquid gallium solution calorimetry).", "Measured: formation enthalpy -121 kJ/mol, or -0.419 eV per atom (give or take 0.062, at 298 K, by liquid gallium solution calorimetry).", "Measured: saturation moment per atom 0.9033 μB (4.2 K, spontaneous magnetization).", "Measured: saturation moment per atom 0.903 μB (AlB2 type, magnetization).", "Measured: saturation moment per atom 0.98 μB (single crystal, 2 K, SQUID magnetometry).", "Measured: volume 20.52 Å³/atom (diffraction)."], "notes_on_the_results": {"notes": ["DFT reaches this structure both by itself and after a learned potential has taken the relaxation's first steps. No distortion of lower symmetry was looked for, except any that an order of spins or orbitals brings, so the crystal may be unstable against one.", "The formation energy is relative to α-U and α-Ga.", "Another structure of this formula, one built by analogy with a form of ThGa₂, in space group I4_1/amd, lies 9 meV per atom above the crystal.", "The relaxed crystal is itself among the listed phases, one from the Materials Project, and the Materials Project or the COD lists a sample in its space group.", "In its magnetic order, a distortion strains the crystal by up to 0.9% and shifts atoms by up to 0.01 Å, which is averaged out in the structure that is given."]}, "run_times": {"relaxation_and_ground_state": ["r²SCAN single point, 27 runs: from 4 s (3 atoms, 9×9×9 k-mesh, light settings) to 1.9 min (6 atoms, 720 k-points, spin-polarised) on 4 vCPUs, summing to 11 min.", "r²SCAN single point, 10 runs (spin-polarised): from 15 s (12 atoms, 192 k-points, light settings) to 2.4 min (12 atoms, 1,024 k-points) on 16 vCPUs (AMD EPYC), summing to 9.0 min.", "r²SCAN relaxation, 3 runs (3 atoms, spin-polarised): from 19 s (7×7×7 k-mesh, 4 steps) to 51 s (832 k-points, 8 steps) on 4 vCPUs (AMD EPYC), summing to 1.7 min.", "r²SCAN relaxation, 13 runs (spin-polarised): from 18 s (6 atoms, 384 k-points, 4 steps) to 2.9 min (12 atoms, 160 k-points, 9 steps) on 16 vCPUs (AMD EPYC), summing to 13 min.", "r²SCAN single point with band energies (12 atoms, 1,024 k-points, bands at 186 k-points, spin-polarised): 1.7 min on 16 vCPUs (AMD EPYC).", "r²SCAN single point with density of states (12 atoms, 72 k-points, 576-point k-mesh for the density of states, spin-polarised): 20 s on 16 vCPUs (Intel Xeon).", "r²SCAN+SOC single point with density of states (12 atoms, 72 k-points, 576-point k-mesh for the density of states): 5.1 min on 16 vCPUs (AMD EPYC).", "Together these used 8.7 vCPU-hours."]}}